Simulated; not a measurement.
{"formula": "Mn3V2Si3O12", "space_group": "P-1", "property": "refractive index and optical absorption", "method": {"name": "r²SCAN+U by independent particles, moved to HSE06's gap, without excitons, local fields, phonons or spin–orbit coupling", "program": "dft", "known_error": "We have no test on magnets, and in our tests on 54 other crystals with direct gaps over 1.2 eV, it missed the refractive index measured below the gap by 3% on average."}, "notes": ["The onsets share the error of HSE06's gap. In our tests on 44 magnetic insulators of 3d metals, HSE06 missed the measured gap, mostly an edge of absorption, by 0.7 eV on average, and was usually too wide.", "The remaining notes are on the crystal's structure and ground state.", "In our tests on oxides, the gap in r²SCAN with a U missed measured ones by 0.5 eV on average, and was about as often too wide as too narrow.", "r²SCAN+U can choose the wrong magnetic order, or give one to a crystal that really has none.", "With a U, an order of the d orbitals can distort a crystal far more than it really does."], "caution": "Some of these results are doubtful; see the notes after them.", "values": {"refractive_index_at_long_wavelengths": 1.85, "electronic_permittivity": 3.43, "refractive_index_at_589_nm": 1.88, "refractive_index_at_589_nm_by_polarisation": {"at 59° from c": 1.87, "at 21° from b": 1.88, "at 19° from a": 1.89}, "abbe_number": 34, "onset_of_direct_absorption_at_1_per_μm_eV": 3.18, "onset_above_band_gap_eV": 0.19, "onset_of_direct_absorption_at_10_per_μm_eV": 6.74, "direct_absorption_at_589_nm_per_μm": 0, "efficiency_of_an_ideal_solar_cell_0.5_μm_thick_by_direct_absorption_percent": 2.5}, "structure": {"cell": {"a": 10.243, "b": 10.262, "c": 10.265, "alpha": 109.62, "beta": 109.26, "gamma": 109.45}, "sites": [["Mn", "2i", 0.1242, 0.374, 0.247], ["Mn", "2i", 0.1272, 0.7504, 0.3731], ["Mn", "2i", 0.2496, 0.6283, 0.8714], ["Mn", "2i", 0.2512, 0.1251, 0.3751], ["Mn", "2i", 0.3722, 0.1276, 0.7509], ["Mn", "2i", 0.3749, 0.2517, 0.1254], ["V", "1a", 0, 0, 0], ["V", "1b", 0, 0, 0.5], ["V", "1c", 0, 0.5, 0], ["V", "1d", 0.5, 0, 0], ["V", "1e", 0.5, 0.5, 0], ["V", "1f", 0.5, 0, 0.5], ["V", "1g", 0, 0.5, 0.5], ["V", "1h", 0.5, 0.5, 0.5], ["Si", "2i", 0.1254, 0.2501, 0.8752], ["Si", "2i", 0.126, 0.8753, 0.7509], ["Si", "2i", 0.2492, 0.8749, 0.1249], ["Si", "2i", 0.2497, 0.3748, 0.625], ["Si", "2i", 0.3748, 0.625, 0.2501], ["Si", "2i", 0.3749, 0.7491, 0.6246], ["O", "2i", 0.0145, 0.8941, 0.3073], ["O", "2i", 0.0147, 0.1189, 0.2078], ["O", "2i", 0.0879, 0.3946, 0.8793], ["O", "2i", 0.0887, 0.6944, 0.7119], ["O", "2i", 0.1051, 0.6924, 0.9855], ["O", "2i", 0.1059, 0.4134, 0.6205], ["O", "2i", 0.1205, 0.211, 0.0161], ["O", "2i", 0.1231, 0.9122, 0.6071], ["O", "2i", 0.1926, 0.6046, 0.4853], ["O", "2i", 0.1944, 0.5902, 0.2113], ["O", "2i", 0.2074, 0.0149, 0.1188], ["O", "2i", 0.2073, 0.1925, 0.5866], ["O", "2i", 0.2891, 0.9127, 0.3057], ["O", "2i", 0.2925, 0.38, 0.4856], ["O", "2i", 0.3057, 0.2882, 0.9098], ["O", "2i", 0.3082, 0.015, 0.8964], ["O", "2i", 0.3795, 0.4843, 0.2897], ["O", "2i", 0.38, 0.8932, 0.5865], ["O", "2i", 0.3939, 0.5135, 0.8073], ["O", "2i", 0.3937, 0.8794, 0.0869], ["O", "2i", 0.4112, 0.7883, 0.805], ["O", "2i", 0.4133, 0.6211, 0.1061], ["O", "2i", 0.4845, 0.1924, 0.6053], ["O", "2i", 0.4845, 0.2921, 0.3809]], "relaxed_in": "r²SCAN+U (U = 1.7 eV on Mn and 1 eV on V)", "starting_structure": "a calculated one from the Materials Project"}, "ground_state": {"method": "r²SCAN+U", "program": "dft", "energy_above_hull_meV_per_atom": 14, "magnetic_order": "ferromagnetic", "kind_of_order_is_decided_in_this_method": false}, "notes_on_the_results": {"notes": ["Every transition is moved up by 1.64 eV, which makes the least direct gap 2.99 eV, as in HSE06. That is also its band gap.", "The transition across r²SCAN+U's least direct gap, at Γ, is forbidden or nearly so: its Kane energy 2|p|²/m is under 0.01 eV. No transition at that point up to 3.0 eV higher has a mean Kane energy of 1 eV.", "The polarisations' onsets lie close together: their spread, from where one reaches 1 per μm to where all do, is 0.03 eV.", "Up to 10 eV, the mean ε₂, smoothed by 0.1 eV, has peaks of 0.40 at 3.4 eV, 0.64 at 4.6 eV, 1.6 at 7.3 eV and 5.2 at 9.4 eV.", "Sunlight (AM1.5G) offers 1.9 mA/cm² above the band gap of 2.99 eV, of which a film 500 nm thick on a mirror, with no reflection at its front, absorbs 1.0. With only the radiative loss of a perfect absorber with that gap, a film's efficiency would be 2.5%. That is as uncertain as the absorption near the edge.", "The shift exceeds the gap that it corrects, so the strength of the absorption near the edge is uncertain. Where that absorption is strong, the index is uncertain too, even at long wavelengths. In a magnet one shift for all transitions is crude, and those within an ion's own shell, which colour many such crystals, are missing.", "The remaining notes are on the crystal's structure and ground state.", "The crystal's structure is within 0.1 Å of space group Ia-3d.", "The crystal's relaxation began in space group Ia-3d with 80 atoms in the primitive cell, and didn't keep that symmetry.", "The magnetic order is undecided, since the lowest states are too close to rank with confidence."]}, "run_times": {"this_property": ["HSE06 single point with band energies (80 atoms, 8 k-points, bands at 1 k-point, spin-polarised): 5.5 min on 32 vCPUs (Intel Xeon).", "r²SCAN+U single point with independent-particle optics (80 atoms, 4×4×4 k-mesh, 646 bands, k·p interpolation between the k-points, spin-polarised): 7.3 min on 32 vCPUs (AMD EPYC).", "r²SCAN+U single point with independent-particle optics (80 atoms, 4×4×4 k-mesh, 1 k-point for the optics, 196 empty bands, spin-polarised): 47 min on 16 vCPUs (AMD EPYC).", "Together these used 19 vCPU-hours."]}}